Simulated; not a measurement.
{"formula": "SiO2", "space_group": "C2/c", "property": "Seebeck coefficient against doping and temperature", "of": {"carriers": "electrons"}, "method": {"name": "Boltzmann equation at a constant relaxation time, on r²SCAN's bands with spin–orbit coupling", "program": "The DFT code and BoltzTraP2 26.3.1", "known_error": "In our only tests with gaps over 1 eV in r²SCAN, on three oxides and TiCoSb, whose gaps reach 2.2 eV, it fell short of all 14 measured coefficients, typically by a third."}, "notes": ["BoltzTraP2 interpolated the bands from 153 k-points that symmetry leaves distinct, and misses further points near the edges by about 1 meV.", "Each mass is that of one parabolic band with as many electrons and the same conductivity or Seebeck coefficient.", "The values without an axis are for grains of all orientations side by side. In so low a symmetry the axes are the conductivity's principal ones, which are found anew at each doping and temperature.", "While one sign of carrier conducts, the coefficient depends on how the relaxation time changes with energy, and not on its length. The second set of values has scattering in proportion to the density of states, which in doped crystals missed measurements by more, nearly always falling short, and sometimes had the wrong sign.", "The highest power factor is sought among the dopings of 10¹⁷ to 10²¹ per cm³ that give the coefficient the carriers' own sign, and leave the Fermi level within 0.5 eV of the gap.", "Doping only moves the Fermi level in the static crystal's bands, which is crude at 10²¹ per cm³. Phonon drag and polarons are left out, and whether the crystal can be so doped or so heated isn't calculated.", "The remaining notes are on the crystal's structure and ground state.", "The measured crystal that matches it was made under high pressure, and may be only metastable at normal pressure.", "A real form can lie above another if it is made at high pressure or temperature. DFT can also misrank two forms, as r²SCAN puts rutile above anatase, and hcp Co above bcc.", "The gap in r²SCAN is typically 20 to 30% too narrow, by our tests."], "caution": "Some of these results are doubtful; see the notes after them.", "structure": {"cell": {"a": 7.148, "b": 12.396, "c": 7.134, "beta": 119.56}, "sites": [["Si", "8f", 0.1822, 0.1415, 0.0725], ["Si", "8f", 0.216, 0.4081, 0.4588], ["O", "4c", 0.25, 0.25, 0], ["O", "4e", 0, 0.3659, 0.25], ["O", "8f", 0.0759, 0.1261, 0.5606], ["O", "8f", 0.209, 0.4617, 0.977], ["O", "8f", 0.2343, 0.3536, 0.6721]], "relaxed_in": "r²SCAN", "starting_structure": "a measured one from the Crystallography Open Database"}, "values": {"net_doping_per_cm3": [1e+18, 1e+19, 1e+20, 1e+21], "seebeck_coefficient_microvolt_per_K": {"300 K": [-398, -208, -66, null], "600 K": [-488, -293, -120, null], "900 K": [-541, -344, -161, null]}, "seebeck_coefficient_with_scattering_by_density_of_states_microvolt_per_K": {"300 K": [-350, -166, -43, null], "600 K": [-440, -247, -86, null], "900 K": [-493, -297, -120, null]}, "seebeck_coefficient_by_axis_microvolt_per_K": {"best conducting": {"300 K": [-398, -208, -66, null], "600 K": [-488, -293, -120, null], "900 K": [-542, -345, -161, null]}, "second": {"300 K": [-398, -208, -66, null], "600 K": [-488, -293, -120, null], "900 K": [-541, -344, -161, null]}, "third": {"300 K": [-398, -208, -66, null], "600 K": [-488, -293, -120, null], "900 K": [-541, -344, -161, null]}}, "conductivity_over_relaxation_time_1e18_per_ohm_m_s": {"300 K": [0.058, 0.58, 5.6, null], "600 K": [0.057, 0.57, 5.6, null], "900 K": [0.056, 0.56, 5.5, null]}, "conductivity_over_relaxation_time_by_axis_1e18_per_ohm_m_s": {"best conducting": {"300 K": [0.059, 0.59, 5.7, null], "600 K": [0.058, 0.58, 5.6, null], "900 K": [0.057, 0.57, 5.6, null]}, "second": {"300 K": [0.058, 0.58, 5.6, null], "600 K": [0.057, 0.57, 5.6, null], "900 K": [0.056, 0.56, 5.5, null]}, "third": {"300 K": [0.058, 0.58, 5.6, null], "600 K": [0.057, 0.56, 5.5, null], "900 K": [0.055, 0.55, 5.4, null]}}, "fermi_level_above_the_conduction_band_bottom_eV": {"300 K": [-0.05, 0.02, 0.16, null], "600 K": [-0.16, -0.04, 0.14, null], "900 K": [-0.29, -0.11, 0.12, null]}, "conductivity_mass_in_electron_masses": {"300 K": [0.48, 0.48, 0.5, null], "600 K": [0.49, 0.49, 0.51, null], "900 K": [0.5, 0.5, 0.51, null]}, "seebeck_mass_in_electron_masses": {"300 K": [0.48, 0.48, 0.48, null], "600 K": [0.48, 0.48, 0.49, null], "900 K": [0.48, 0.48, 0.49, null]}, "highest_power_factor_over_relaxation_time_1e10_W_per_m_K2_s": {"300 K": 2.9, "600 K": 8.1, "900 K": 14}, "doping_at_that_power_factor_per_cm3": {"300 K": 3e+19, "600 K": 8e+19, "900 K": 1e+20}, "seebeck_coefficient_at_that_power_factor_microvolt_per_K": {"300 K": -131, "600 K": -132, "900 K": -135}, "gap_of_these_bands_eV": 6.53}, "ground_state": {"method": "r²SCAN", "program": "dft", "energy_above_hull_meV_per_atom": 14, "magnetic_order": "none"}, "notes_on_the_results": {"notes": ["The bands have a gap of 6.53 eV, against a gap of 6.53 eV without spin–orbit coupling.", "Within 0.3 eV of their bottom, the conduction bands have minima at Γ (one valley).", "A null Seebeck coefficient at one doping is where the Fermi level would lie over 0.5 eV beyond the gap, which wasn't calculated.", "The remaining notes are on the crystal's structure and ground state.", "The crystal lies 14 meV per atom above another structure of this formula, a measured one (COD 9005017) in space group P3_221."]}, "run_times": {"this_property": ["r²SCAN+SOC single point with band energies, 3 runs (24 atoms, 40 k-points): from 21 s (bands at 42 k-points) to 42 s (bands at 109 k-points) on 16 vCPUs (AMD EPYC), summing to 90 s.", "BoltzTraP2, band interpolation and Boltzmann transport (24 atoms, 12 bands, 153 irreducible k-points): 5 s on 4 vCPUs (Intel Xeon).", "BoltzTraP2, band interpolation and search for valleys (24 atoms, 12 bands, 153 irreducible k-points): 2 s on 4 vCPUs (Intel Xeon).", "Together these used 24 vCPU-minutes."]}}